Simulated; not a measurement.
{"formula": "TlPu(SO4)2", "space_group": "C2/m", "property": "band gap", "method": {"name": "HSE06, without phonons or spin–orbit coupling", "program": "dft", "known_error": "We have no test on such magnets, and in our tests on four magnetic dioxides of actinides HSE06 missed the measured gap by 0.3 eV on average."}, "notes": ["The least direct gap is taken within one spin.", "Spin–orbit coupling, which is left out, may narrow this gap.", "In our tests on 202 insulators with thallium, it took 0.15 eV off the gap in the median, and up to 1.0.", "HSE06 with spin–orbit coupling isn't set up here for magnets.", "Coordinates of k are in the reciprocal axes of the conventional cell.", "The remaining notes are on the crystal's structure and ground state.", "A partly filled 5f shell has several states in r²SCAN, and a calculation can end in one that is up to 0.1 eV per atom above the lowest, with another gap and another ranking of the magnetic orders. An order of the 5f electrons can distort a crystal far more here than it really does: in our tests it strained a cubic one by 3.5%.", "r²SCAN puts the filled 5f levels of plutonium too high and the empty ones too low, so the real gap may be much wider than r²SCAN's, as it was by 1.5 to 2 eV in our tests of three dioxides.", "The ground state's two gaps alone don't show whether spin–orbit coupling has inverted the bands.", "r²SCAN can choose the wrong magnetic order, or give one to a crystal that really has none."], "caution": "The crystal's structure or ground state is in some doubt; see the notes after the results.", "structure": {"cell": {"a": 8.134, "b": 5.413, "c": 8.848, "beta": 93.92}, "sites": [["Tl", "2a", 0, 0, 0], ["Pu", "2c", 0, 0, 0.5], ["S", "4i", 0.4018, 0, 0.7214], ["O", "4i", 0.2849, 0, 0.5825], ["O", "4i", 0.321, 0, 0.862], ["O", "8j", 0.0073, 0.2762, 0.7103]], "relaxed_in": "r²SCAN", "starting_structure": "a calculated one from the Alexandria database"}, "values": {"band_gap_eV": 3.73, "gap_type": "indirect, but nearly direct", "valence_top_at": "zone-boundary point k = (0, 0, 0.5)", "conduction_bottom_at": "zone-boundary point k = (0.5, 0.5, 0)", "least_direct_gap_eV": 3.75, "least_direct_gap_at": "zone-boundary point k = (0.5, 0.5, 0)", "band_gap_with_spin_orbit_eV": null}, "ground_state": {"method": "r²SCAN", "program": "dft", "energy_above_hull_meV_per_atom": 0, "band_gap_eV": 1.02, "band_gap_with_spin_orbit_eV": 0.76, "magnetic_order": "ferromagnetic", "kind_of_order_is_decided_in_this_method": false}, "notes_on_the_results": {"notes": ["Both edges belong to the majority spin.", "The remaining notes are on the crystal's structure and ground state.", "The crystal's relaxation moved far from the starting structure.", "The crystal's relaxation began in space group P-3m1 with 12 atoms in the primitive cell, and didn't keep that symmetry.", "The ground state's moments on plutonium are the spins alone, without the orbital moments that spin–orbit coupling brings. The real moments on plutonium, and their order, may be quite different, or they may vanish.", "The magnetic order is undecided, since the lowest states are too close to rank with confidence."]}, "run_times": {"this_property": ["HSE06 single point with band energies, 2 runs (12 atoms, 48 k-points, bands at 3 k-points, spin-polarised): 3.2 to 3.7 min each on 16 vCPUs (Intel Xeon).", "PBEsol+U single point, 2 runs (12 atoms, 18 k-points, spin-polarised): 13 to 14 s each on 4 vCPUs (Intel Xeon).", "PBEsol+U search for the lowest filling of the orbitals (12 atoms, 18 k-points, spin-polarised, light settings): 35 s on 4 vCPUs (Intel Xeon).", "Together these used 1.9 vCPU-hours."]}}